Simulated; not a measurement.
{"material": "amorphous InGaO₃", "nominal_atomic_percent": {"Ga": 20.0, "In": 20.0, "O": 60.0}, "how_its_cells_were_made": "The learned potential PET-MAD-S 1.6 cooled 6 melts of about 100 atoms (starting temperature 3000 to 3400 K) at 66 to 230 K/ps, with its pressure corrected to DFT's, to 45% of their starting temperature, and then to 300 K in a few ps. VASP, in r²SCAN+rVV10 without spin, then relaxed each glass's atoms and volume at 0 K. Springs kept the hot anions from pairing. So fast a quench leaves more disorder than a real glass has, and the composition may really crystallise or unmix.", "cell": "Number 5 of 6. One cell's values scatter about the glass's.", "atoms_in_the_cell": {"Ga": 20, "In": 20, "O": 60}, "structure": {"method": "A learned potential's quench, last relaxed in r²SCAN+rVV10 by our DFT code.", "cubic_cell_side_angstrom": 10.882, "positions_angstrom": {"Ga": [[2.04, 7.63, 1.22], [1.93, 10.37, 4.63], [2.83, 2.65, 1.77], [8.42, 1.88, 0.15], [8.25, 8.11, 6.54], [7.76, 10.11, 1.41], [2.05, 5.36, 7.15], [5.01, 5.68, 8.6], [0.64, 1.02, 7.07], [9.53, 10.29, 4.16], [10.09, 3.91, 6.76], [3.42, 2.34, 7.61], [5.14, 8.03, 1.48], [8.76, 0.5, 6.83], [5.95, 5.69, 5.6], [10.32, 4.64, 0.24], [2.36, 4.94, 10.31], [6.33, 0.49, 8.66], [5.63, 0.64, 5.95], [1.67, 8.01, 9.06]], "In": [[7.03, 3.43, 7.99], [0.86, 1.8, 10.1], [3.58, 10.4, 10.32], [9.66, 6.39, 8.45], [3.26, 3.22, 4.8], [10.8, 2.15, 4.06], [9.77, 9.92, 9.43], [6.68, 8.43, 9.66], [0.97, 5.34, 3.4], [5.85, 3.91, 3.19], [6.7, 8.82, 4.06], [0.72, 7.73, 5.64], [3.58, 7.02, 4.33], [4.04, 8.62, 7.2], [8.77, 5.69, 4.29], [9.71, 7.47, 1.76], [0.99, 10.72, 1.64], [5.2, 2.85, 10.65], [4.72, 0.33, 2.55], [7.38, 5.34, 0.48]], "O": [[2.82, 9.38, 8.69], [0.81, 3.94, 10.12], [7.36, 7.06, 5.22], [8.14, 9.67, 5.6], [10.24, 4.05, 4.84], [1.93, 1.48, 8.31], [0.31, 5.08, 7.66], [3.53, 8.77, 0.93], [2.46, 3.62, 6.64], [9.83, 7.2, 6.49], [4.5, 4.93, 4.41], [0.28, 9.5, 4.63], [6.18, 7.1, 0.34], [4.84, 7.16, 5.95], [2.78, 8.91, 5.36], [0.21, 5.68, 1.49], [10.36, 0.54, 2.83], [2.08, 6.77, 10.45], [5.36, 10.29, 7.27], [8.57, 4.67, 7.46], [5.01, 7.47, 8.72], [4.28, 2.42, 3.07], [10.43, 6.86, 3.85], [7.01, 1.54, 6.91], [8.95, 3.54, 0.65], [2.66, 10.79, 3.01], [6.29, 3.75, 1.29], [7.13, 4.44, 4.69], [1.25, 1.97, 1.26], [4.06, 1.23, 0.74], [4.74, 1.96, 8.79], [3.43, 3.95, 0.56], [10.45, 10.47, 7.43], [5.29, 7.5, 3.22], [5.6, 4.71, 7.11], [7.9, 7.62, 8.24], [1.72, 3.36, 3.38], [9.87, 0.93, 10.37], [1.49, 10.65, 10.54], [10.76, 8.11, 9.23], [0.53, 8.64, 1.5], [8.0, 10.51, 8.38], [6.14, 4.63, 9.67], [7.54, 1.0, 1.47], [5.73, 10.72, 4.33], [3.27, 4.97, 8.7], [1.91, 5.95, 5.24], [9.28, 1.01, 5.1], [4.19, 1.77, 6.0], [2.04, 7.23, 7.42], [5.67, 10.24, 10.02], [8.18, 6.15, 2.29], [9.19, 5.98, 10.43], [8.54, 9.23, 2.93], [10.09, 2.19, 7.36], [1.41, 1.14, 5.38], [7.11, 2.04, 9.68], [6.01, 9.64, 1.91], [2.54, 6.58, 2.6], [8.48, 9.03, 0.11]]}}, "density": {"method": "The volume that VASP's r²SCAN+rVV10 gave after the learned potential's quench.", "known_error": "It was 4% from the measured density (root mean square) in 45 oxide glasses and dense films.", "g_per_cm3": 5.99}, "thermal_conductivity": {"method": "Calculated by the harmonic theory of Allen and Feldman, in r²SCAN+rVV10 without spin, by our plane-wave PAW DFT code. That relaxed the cell's atoms again at its volume, to 0.003 eV/Å, and found its force constants by perturbation theory, at 500 eV and Γ. They were interpolated to 4×4×4 wavevectors, with the long-ranged forces of the Born charges. A mode's diffusivity sums its couplings to the others by the heat flux, and we gave that sum's delta function a Gaussian's standard deviation of 1 meV, which is four spacings of the lower half of the modes. The modes have Bose–Einstein statistics, and the structure is frozen at every temperature. Anharmonicity, the long free paths of sound waves, any electrons' heat and a film's interfaces are left out.", "known_error": "It usually reads low, and it failed its check on films. For about 55 bulk oxide glasses at room temperature, it gave a median 0.8 of the measured value, and 0.65 to 1.1 for eight in ten. About a quarter of those were measured as diffusivities, which we multiplied by our own heat capacities. For 19 oxide and nitride films the median was 0.8 too, but that range was 0.5 to 1.6, and it predicted the changes between one laboratory's films no better than assuming none. In–Zn and In–Ga–Zn oxides read 0.45 to 0.75, and no oxide of Hf or Zr could be checked. Other temperatures are nearly unchecked, and the cold values can be much lower still, as Si₃N₄'s was at 100 K.", "at_300_k_w_per_m_k": 0.757, "along_x_y_and_z_at_300_k_w_per_m_k": [0.807, 0.686, 0.777], "by_temperature_w_per_m_k": {"100 K": 0.446, "150 K": 0.573, "200 K": 0.658, "250 K": 0.716, "300 K": 0.757, "400 K": 0.807, "500 K": 0.835, "600 K": 0.851}}, "dielectric_response": {"method": "Perturbation theory in r²SCAN+rVV10 by our DFT code, on a shifted 2×2×2 mesh, with the ions' part from the harmonic modes at Γ. One soft mode can dominate that part in a cell.", "known_error": "These weren't themselves checked against measurements. In 356 oxide cells both constants were a median 2% above those of a method in VASP, whose static constant erred by about 25% against measured oxides. That one was 1.6 to 1.8 times too high for five of nine films with much La or Zr, and only 0.4 to 0.6 of the four highest measured constants, those of Nb₂O₅, SrTa₂O₆, LaLuO₃ and a bismuth borate.", "electronic_dielectric_constant": 3.96, "static_dielectric_constant": 13.9, "mean_born_charges_e": {"Ga": 2.88, "In": 3.24, "O": -2.04}}, "notes_on_the_results": {"remarks": ["1 of the 6 melts showed Bragg peaks at first, and ended amorphous only when cooled again, faster."]}, "run_times": ["r²SCAN+rVV10 relaxation, perturbation theory with a field and Allen–Feldman sums in our DFT code (100 atoms): 618 s on 16 vCPUs (AMD EPYC)."]}